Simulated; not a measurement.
{"formula": "InAlS3", "space_group": "P2_1/m", "property": "electric field gradients and quadrupole couplings", "method": {"name": "r²SCAN+rVV10", "program": "dft", "known_error": "In our tests on 74 crystals, 83 quadrupole couplings of various elements lay typically 10% from the measured ones, and within 25% four times in five, though small ones can be far off."}, "notes": ["The gradients are for atoms at rest. Vzz is the tensor's principal value of largest size. A coupling is the size of eQVzz/h, for the isotope's tabulated quadrupole moment Q (Stone, IAEA, INDC(NDS)-0833, 2021). A site's number counts its element's sites in the structure's order.", "Spin–orbit coupling is left out, which can move the gradients at and beside In. In our tests it moved some heavy elements' by next to nothing, and Bi's in Bi₂Se₃ by over half.", "The remaining notes are on the crystal's structure and ground state.", "The gap in r²SCAN+rVV10 is typically 20 to 30% too narrow, by our tests."], "caution": "Some of these results are doubtful; see the notes after them.", "structure": {"cell": {"a": 6.4, "b": 3.654, "c": 9.47, "beta": 97.72}, "sites": [["In", "2e", 0.0138, 0.25, 0.2613], ["Al", "2e", 0.4591, 0.25, 0.8324], ["S", "2e", 0.172, 0.25, 0.6373], ["S", "2e", 0.3902, 0.25, 0.2854], ["S", "2e", 0.717, 0.25, 0.047]], "relaxed_in": "r²SCAN+rVV10", "starting_structure": "a calculated one from the Alexandria database"}, "values": {"sites": {"In": {"Vzz_1e21_V_per_m2": 16.2, "asymmetry": 0.74, "isotope": "115In", "quadrupole_coupling_size_MHz": 303, "highest_NQR_line_MHz": 48.1}, "Al": {"Vzz_1e21_V_per_m2": -0.35, "asymmetry": 0.07, "Vzz_axis": "along b", "isotope": "27Al", "quadrupole_coupling_size_MHz": 1.24, "highest_NQR_line_MHz": 0.372}, "S1": {"Vzz_1e21_V_per_m2": -5.8, "asymmetry": 0.67, "isotope": "33S", "quadrupole_coupling_size_MHz": 9.73, "highest_NQR_line_MHz": 5.22}, "S2": {"Vzz_1e21_V_per_m2": 10.8, "asymmetry": 0.92, "isotope": "33S", "quadrupole_coupling_size_MHz": 18.1, "highest_NQR_line_MHz": 10.2}, "S3": {"Vzz_1e21_V_per_m2": 5.04, "asymmetry": 0.59, "isotope": "33S", "quadrupole_coupling_size_MHz": 8.47, "highest_NQR_line_MHz": 4.47}}}, "ground_state": {"method": "r²SCAN+rVV10", "program": "dft", "energy_above_hull_meV_per_atom": 96, "magnetic_order": "none"}, "notes_on_the_results": {"notes": ["By Löwdin's projections, Al's p orbital along the axis of Vzz holds 0.56 electrons, and the two across it 0.55 each on average. These counts move charge from anions to cations, so they compare only between sites with like neighbours, and to about 0.03 electron. In our tests an imbalance of under 0.2 electron followed the gradient poorly.", "Where the asymmetry is near 1, Vzz's sign and axis say little.", "The remaining notes are on the crystal's structure and ground state.", "Another structure of this formula, one from the Materials Project in space group P6_1, lies 92 meV per atom below the crystal."]}, "run_times": {"this_property": ["r²SCAN+rVV10 single point with electric field gradients (10 atoms, 168 k-points): 35 s on 4 vCPUs (Intel Xeon).", "r²SCAN+rVV10 single point (10 atoms, 168 k-points): 23 s on 4 vCPUs (Intel Xeon).", "Together these used 3.9 vCPU-minutes."]}}